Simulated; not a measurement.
{"formula": "Ti12Sn3Sb", "space_group": "Pmmm", "property": "plasma frequency and Fermi velocity", "method": {"name": "r²SCAN", "program": "The DFT code and BoltzTraP2 26.3.1", "known_error": "In our tests on 28 metals, its plasma frequencies missed the measured ones by 13% in the median and were mostly too high, most of all in the magnets Fe and FeSn, at 1.7 and 2.6 times the measured."}, "notes": ["BoltzTraP2 interpolated the bands from 6084 irreducible k-points. The sums over the Fermi surface are at 300 K, without spin–orbit coupling. The plasma frequency is Drude's, unscreened. All electrons are taken to have one mean free path λ, which isn't calculated. Correlations that make electrons heavier are left out.", "These are the figures of the magnetic order that is given, and can change much with that order.", "The remaining notes are on the crystal's structure and ground state.", "r²SCAN can give a metal moments that are too large, or that the real one lacks, and can choose the wrong order."], "values": {"plasma_frequency_eV": 2.52, "rms_fermi_velocity_1e5_m_per_s": 2.37, "resistivity_times_mean_free_path_1e-16_ohm_m2": 20.7, "lowest_plasma_frequency_eV": 2.45, "highest_plasma_frequency_eV": 2.58, "resistivity_times_mean_free_path_along_best_axis_1e-16_ohm_m2": 19.3, "resistivity_times_mean_free_path_along_worst_axis_1e-16_ohm_m2": 22.9, "spin_polarisation_of_current_percent": 24}, "structure": {"cell": {"a": 5.261, "b": 5.26, "c": 10.522}, "sites": [["Ti", "2i", 0.2502, 0, 0], ["Ti", "2j", 0.2481, 0, 0.5], ["Ti", "2r", 0, 0.5, 0.1253], ["Ti", "2r", 0, 0.5, 0.3751], ["Ti", "4v", 0.5, 0.2494, 0.2502], ["Sn", "1f", 0.5, 0.5, 0], ["Sn", "2q", 0, 0, 0.2501], ["Sb", "1h", 0.5, 0.5, 0.5]], "relaxed_in": "r²SCAN", "starting_structure": "a calculated one from the Alexandria database"}, "ground_state": {"method": "r²SCAN", "program": "dft", "energy_above_hull_meV_per_atom": 2, "magnetic_order": "ferromagnetic"}, "notes_on_the_results": {"notes": ["The plasma frequency is 2.58 eV along a, 2.52 along b and 2.45 along c, with a root mean square of 2.52.", "The resistivity times λ is 19.3 × 10⁻¹⁶ Ω m² along a, 20.3 along b and 22.9 along c, with a harmonic mean of 20.7.", "The mean plasma frequency is 1.98 eV for the majority spin and 1.55 eV for the minority spin, which add in squares. In these sums the two spins have 0.27 and 0.51 states per eV and atom, with root-mean-square velocities of 3.17 and 1.81 × 10⁵ m/s. With one relaxation time, the current's spin polarisation is 24%, in favour of the majority spin."]}, "run_times": {"this_property": ["r²SCAN single point with band energies, 28 runs (16 atoms, 320 k-points, spin-polarised): from 46 s (bands at 132 k-points) to 99 s (bands at 468 k-points) on 16 vCPUs (AMD EPYC), summing to 38 min.", "BoltzTraP2, band interpolation and Boltzmann transport, 5 runs (16 atoms): from 5 s (29 bands, 60 irreducible k-points) to 56 s (31 bands, 2,197 irreducible k-points) on 4 vCPUs (AMD EPYC), summing to 90 s.", "BoltzTraP2, band interpolation and Boltzmann transport (16 atoms, 31 bands, 6,084 irreducible k-points): 2.4 min on 32 vCPUs (Intel Xeon).", "Together these used 12 vCPU-hours."]}}